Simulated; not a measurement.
{"formula": "Ba4AuP2", "space_group": "Imma", "property": "Bader charges", "method": {"name": "r²SCAN+rVV10, with Bader's analysis of the density", "program": "our DFT code", "known_error": "In our tests on over 100 crystals, our DFT code's and VASP's mean charges of an element differed by 0.01 e in the median, and by about 0.3 e at most, in perchlorates, where our DFT code's match a calculation with all the electrons."}, "notes": ["Sites are numbered by element in the order of the structure's list, and are given only where an element's atoms differ by 0.05 e or more.", "A Bader charge is not an oxidation state: in a salt it's usually smaller, and in an alloy it also counts how the atoms share the space.", "Our own script averages the atoms' charges, and gives any maximum of the density on a bond between two like atoms of a non-metal or metalloid to those atoms.", "Electrons between the atoms, as in an electride, count as an atom's unless the density has a maximum there.", "The values leave out spin–orbit coupling.", "The remaining notes are on the crystal's structure and ground state.", "r²SCAN+rVV10 can give a metal moments that are too large, or that the real one lacks, and can choose the wrong order."], "caution": "The crystal's structure or ground state is in some doubt; see the notes after the results.", "structure": {"cell": {"a": 9.307, "b": 9.397, "c": 13.173}, "sites": [["Ba", "8h", 0, 0.0223, 0.2588], ["Ba", "8i", 0.2332, 0.25, 0.4906], ["Au", "4a", 0, 0, 0], ["P", "4b", 0, 0, 0.5], ["P", "4c", 0.25, 0.25, 0.25]], "relaxed_in": "r²SCAN+rVV10", "starting_structure": "a calculated one from the Alexandria database"}, "values": {"mean_charges_e": {"Ba": 1.23, "Au": -1.04, "P": -1.85}, "charges_of_unlike_sites_e": {"Ba1": 1.18, "Ba2": 1.28}, "mean_basin_volumes_Å3": {"Ba": 36.0, "Au": 47.2, "P": 43.7}, "electrons_outside_the_atoms_per_formula_unit": 0.19}, "ground_state": {"method": "r²SCAN+rVV10", "program": "our DFT code", "energy_above_hull_meV_per_atom": 90, "magnetic_order": "ferromagnetic", "kind_of_order_is_decided_in_this_method": false}, "notes_on_the_results": {"notes": ["The density has maxima away from the nuclei, whose 0.19 electrons per formula unit belong to no atom.", "The basins leave out 3% of the cell, where the density is under 0.001 electrons per bohr³ or belongs to no atom.", "The remaining notes are on the crystal's structure and ground state.", "The magnetic order is undecided, since a rougher run with opposed spins, which are slight within the atomic spheres, ended near or below parallel spins and wasn't followed up."]}, "run_times": {"this_property": ["Our DFT code, r²SCAN+rVV10 single point with Bader charges (14 atoms, 180 k-points, spin-polarised): 92 s on 16 vCPUs (AMD EPYC)."]}}